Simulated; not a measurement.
{"formula": "Zn2GeSiAs4", "space_group": "I-4", "property": "relaxed structure and formation energy", "method": {"name": "r²SCAN", "program": "dft", "known_error": "On compounds other than oxides and halides in our tests, it missed measured formation enthalpies by 0.06 eV per atom and volumes by 1.6% on average. Its competing phases and elements may have used any of our builds. Put on one zero, their energies agreed within 0.13 meV per atom in nine of ten, but about one magnetic run in fifty ended in another state."}, "notes": ["A learned potential took the relaxation's first steps, and DFT finished it. No distortion of lower symmetry was looked for, except any that an order of spins or orbitals brings, so the crystal may be unstable against one.", "The hull is built from a list of measured and predicted phases of these elements, in the same method. Most of those were relaxed by a learned potential and then loosely by DFT, which in a few left the potential's cell as it was.", "A label such as Zn1 counts that element's sites, in the structure's order.", "Our list of phases has no other structure of this formula, so none was compared."], "values": {"formation_energy_eV_per_atom": -0.254, "energy_above_hull_meV_per_atom": 0, "cohesive_energy_eV_per_atom": 3.13, "band_gap_eV": 0.99, "gap_is_direct": false, "least_direct_gap_eV": 1.09, "density_g_per_cm3": 5.01, "volume_Å3_per_atom": 21.99, "magnetic_order": "none", "dimensions_of_bonding": 3, "is_polar": false, "nearest_neighbours_Å": {"Si–As": 2.37, "Ge–As": 2.44, "Zn–As": 2.45}, "neighbours": {"Zn1": "4 As at 2.45 Å [ZnAs₄ tetrahedron]", "Zn2": "4 As at 2.45 Å [ZnAs₄ tetrahedron]", "Ge": "4 As at 2.44 Å [GeAs₄ tetrahedron]", "Si": "4 As at 2.37 Å [SiAs₄ tetrahedron]", "As": "1 Si at 2.37 Å, 1 Ge at 2.44 Å and 2 Zn at 2.45 Å"}, "shortest_distances_of_other_pairs_Å": {"Zn–Zn": 3.95, "Zn–Ge": 3.95, "Zn–Si": 3.95, "Ge–Si": 3.95}, "lowest_mixture_of_other_formulas": [{"formula": "ZnGeAs2", "space_group": "I-42d", "share_of_atoms": 0.5, "formation_energy_eV_per_atom": -0.229, "structure_is_from": "the Materials Project"}, {"formula": "ZnSiAs2", "space_group": "I-42d", "share_of_atoms": 0.5, "formation_energy_eV_per_atom": -0.279, "structure_is_from": "the Materials Project"}], "energy_above_that_mixture_meV_per_atom": 0}, "structure": {"cell": {"a": 5.64, "c": 11.061}, "sites": [["Zn", "2a", 0, 0, 0], ["Zn", "2c", 0, 0.5, 0.25], ["Ge", "2b", 0, 0, 0.5], ["Si", "2d", 0, 0.5, 0.75], ["As", "8g", 0.243, 0.2559, 0.6276]], "relaxed_in": "r²SCAN", "before_relaxation": {"source": "a calculated one from the Open Quantum Materials Database", "space_group": "I-4", "cell": {"a": 5.713, "c": 11.171}, "sites": [["Zn", "2a", 0, 0, 0], ["Zn", "2c", 0, 0.5, 0.25], ["Ge", "2b", 0, 0, 0.5], ["Si", "2d", 0, 0.5, 0.75], ["As", "8g", 0.2427, 0.2559, 0.6275]]}}, "notes_on_the_results": {"notes": ["Through its 4 As, each Zn shares corners with 4 Zn (Zn–As–Zn 107°), 4 Ge and 4 Si. Through its 4 As, Ge shares corners with 8 Zn and 4 Si. Through its 4 As, Si shares corners with 8 Zn and 4 Ge.", "The formation energy is relative to hcp Zn, diamond Ge, diamond Si and black As (not its usual form).", "No moments survive from a start with parallel spins.", "The band gap is indirect, from Γ to the zone-boundary point k = (0.5, 0.5, 0). The least direct gap lies at Γ. Here k is in the reciprocal axes of the conventional cell.", "At its size, the gap in r²SCAN is typically 20 to 40% too narrow, by our tests, and can be under half the real one."]}, "run_times": {"relaxation_and_ground_state": ["The learned potential PET-MAD, first guess at the structure, which DFT may not use (8 atoms): 14 s on 4 vCPUs (AMD EPYC).", "r²SCAN single point, 2 runs (8 atoms): 12 s (4×4×4 k-mesh, spin-polarised) and 14 s (245 k-points) on 4 vCPUs (AMD EPYC).", "r²SCAN relaxation (8 atoms, 5×5×5 k-mesh, 5 steps): 14 s on 4 vCPUs (AMD EPYC).", "r²SCAN single point with band energies, 2 runs (8 atoms, 4×4×4 k-mesh): 8 s (bands at 9 k-points) and 14 s (bands at 49 k-points) on 4 vCPUs (AMD EPYC).", "Together these used 5.1 vCPU-minutes."]}}